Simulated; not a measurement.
{"formula": "Ag2GaBO4", "space_group": "I-4", "property": "point defect", "of": {"defect": "Ga vacancy"}, "method": {"name": "r²SCAN supercell at one k-point, searched from several starting structures in PBEsol, corrected for its size, and set against HSE06's band edges", "program": "VASP 6.6.1, with our DFT code for the band edges and the permittivity, and pydefect 0.10.1 for the correction", "known_error": "This sort of defect wasn't checked systematically, but donors' levels deeper than 0.1 eV were 0.4 eV from measured ones on average, and anion vacancies' 0.6 eV; formation energies were 0.5 eV off for Schottky and Frenkel pairs, nearly all in halides, and a like calculation of neutral oxygen vacancies was 0.8 eV off."}, "notes": ["Charges from +3 to −3 were calculated, in a supercell of 64 atoms whose images lie 9.8 Å apart. There, at one mean-value k-point, away from Γ, VASP relaxed 30 defect structures with PBEsol, and then, with r²SCAN, the best at each charge that the defect held. A relaxation stops, often at its first step in the second functional, once it is predicted to gain under 4 meV more in the first or 8 meV in the second, and that gain is counted. One that runs out of steps may have up to 50 meV left. The size correction (after Kumagai and Oba) uses a static permittivity of 10.7 to 11.7 by axis.", "At a charge of −1 or above, the vacancy's holes can bond the anions around it in many ways. So further starting structures brought those anions together, or moved one towards the empty site. The most promising new structures, if any, were also relaxed in r²SCAN, and count where it finds them clearly lower. A still lower one isn't ruled out.", "The remaining notes are on the crystal's structure and ground state.", "r²SCAN puts Cu's and Ag's filled d levels too high, so such a compound's gap is typically 0.8 to 1.5 eV too narrow, and can close."], "caution": "Some of these results are doubtful; see the notes after them.", "structure": {"cell": {"a": 4.894, "c": 7.507}, "sites": [["Ag", "2a", 0, 0, 0], ["Ag", "2c", 0, 0.5, 0.25], ["Ga", "2b", 0, 0, 0.5], ["B", "2d", 0, 0.5, 0.75], ["O", "8g", 0.1277, 0.2842, 0.6385]], "relaxed_in": "r²SCAN", "starting_structure": "a calculated one from the Alexandria database"}, "values": {"host_band_gap_eV": 2.07, "stable_charges": null, "transition_levels": [{"charges": "+1/0", "above_valence_band_eV": null, "below_conduction_band_eV": null}, {"charges": "0/-1", "above_valence_band_eV": null, "below_conduction_band_eV": null}, {"charges": "-1/-2", "above_valence_band_eV": null, "below_conduction_band_eV": null}], "formation_energy_with_fermi_level_at_valence_band_top_eV": {"+1": null, "0": null, "-1": null, "-2": 4.33, "-3": 6.59}, "formation_energy_with_fermi_level_in_mid_gap_eV": null, "growth_for_these_energies": {"chemical_potentials_from_elements_at_0_K_eV": {"Ga": -4.94}, "in_equilibrium_with": ["the phases into which the crystal would decompose, in its place", "solid Ag₃B₅O₉ from the Materials Project", "solid AgGaO₂ from the Materials Project", "solid Ag₃O from the Materials Project", "solid AgBO₂ from the Materials Project"]}, "unpaired_electrons": {"+1": 0, "0": 1, "-1": 0, "-2": 1}}, "ground_state": {"method": "r²SCAN", "program": "our DFT code", "energy_above_hull_meV_per_atom": 77, "magnetic_order": "none"}, "notes_on_the_results": {"notes": ["Aligned by the mean electrostatic potential, HSE06's valence-band top lies 0.89 eV below r²SCAN's, and its conduction-band bottom 0.32 eV above r²SCAN's, whose gap is 0.87 eV with the supercell's settings. Unless it is said below, a deep level stays put while those edges move, so its depth changes by that edge's shift.", "It isn't clear whether one of its orbitals shifts with a band edge from r²SCAN to HSE06, which leaves its donor level, its acceptor level, its formation energy and its level (+2/+1) unsettled.", "At a charge of −2, with one unpaired electron, its 4 nearest O (at first 1.85 Å away) move about 0.1 Å outwards. At a charge of 0, with one unpaired electron and 48% of the atoms' spin on three O and one Ag, one Ag atom nearby moves 1.5 Å towards the site, and then has 3 O at 2.14 to 2.38 Å, and two O have formed a bond of 1.44 Å. At a charge of +1, one O atom nearby moves 2.0 Å, into the empty site, and then has 1 O at 1.40 Å. At a charge of +2, with one unpaired electron and 56% of the atoms' spin on two O, one Ag atom nearby moves 1.3 Å towards the site, and then has 3 O at 2.07 to 2.36 Å, and two O have formed a bond of 1.27 Å.", "At a charge of +3 it or the atoms near it can rearrange, but the best such structure that was found misses being stable by 0.33 eV where it comes nearest: one O atom nearby moves 1.6 Å, and then has 1 O at 1.40 Å, while one other O atom moves 1.5 Å, and 4 atoms have between them formed 2 O–O bonds of 1.40 Å.", "By these energies the crystal can't form from O₂ at 1000 K and 1 bar (−1.10 eV for O), so, of the growths that its competing phases allow, the one that needs the least of that gas is taken, whether or not it is the best. These energies put the crystal 77 meV per atom above its competing phases of other formulas, so it is taken as level with them, which narrows the chemical potentials' range or fixes them.", "At a charge of +1 the defect can capture an electron from the conduction-band bottom, which frees 1.32 eV. Its luminescence isn't settled, since its level (+1/0) turns on whether one of its orbitals moves with a band edge, which is in doubt, so these numbers are only for information. The atoms then rearrange, by 20.9 amu^½ Å in mass-weighted distance, and give 0.44 eV to phonons, so the emission peaks at 0.88 eV. Of that relaxation, 0.23 eV is the correction for the cell's size, mostly for the ions' polarisation beyond it. The motion and its forces are only those within the cell. An atom moves by 1.5 Å or more, so that distance is too long if a like site lies nearer. By the forces that set off that motion, the phonons' mean energy is 42 meV, and so the Huang–Rhys factor is 10. That makes the band 0.32 eV wide at half its height in the cold, and 0.39 eV at 300 K. The two states' parabolas cross 0.44 eV up, which is the classical barrier to capture without light. Any error in HSE06's gap passes into these energies.", "The energy at a charge of +2 turns on whether one of its orbitals shifts with a band edge from r²SCAN to HSE06, so neither that nor its levels are settled. The closed shell at a charge of −1 came out unstable beside a stable open one, from whose structure it wasn't started. So a lower form or spin of it may have been missed, and its energy and levels aren't settled. That charge may be the lowest in mid-gap, so the energy there isn't settled. The closed shell at a charge of −3 didn't come out stable, but may be, since in r²SCAN the size correction and the valence-band top's move to HSE06's come to over two thirds of its level's height. Whether a charge more positive than +1 is stable isn't known, since that turns on an energy that this method can't give.", "These numbers aren't settled, and are only for information. The charges that came out stable are +2, +1, 0 and −2. With the Fermi level at the valence-band top, the formation energy came out at 1.03 eV at a charge of +3, 0.70 eV at +2, 1.31 eV at +1, 2.07 eV at 0 and 3.62 eV at −1. Counted from the valence-band top, the runs put the level (+2/+1) at 0.61 eV, the level (+1/0) at 0.76 eV and the level (0/−2) at 1.13 eV. In mid-gap the formation energy came out at 2.07 eV.", "No growth is in equilibrium with so unstable a crystal. Its own atoms' chemical potentials are on average 0.08 eV higher than those that are used, and one element's may be many times that, which would shift the formation energies, but not the levels.", "The size correction reaches 2.3 eV, so the energy at a charge of −3 is less sure. Its structure at a charge of −1 isn't described here, and may differ by bonds that are broken or made. Only the nearest neighbours are listed, so longer bonds may be left out."]}, "run_times": {"this_property": ["Our DFT code, r²SCAN single point (8 atoms, 5×5×5 k-mesh): 5 s on 4 vCPUs (Intel Xeon 6975P-C).", "Our DFT code, HSE06 single point with band energies (8 atoms, 6×6×6 k-mesh, bands at 2 k-points): 30 s on 16 vCPUs (AMD EPYC).", "Our DFT code, r²SCAN single point with band energies (8 atoms, 6×6×6 k-mesh, bands at 4 k-points): 11 s on 4 vCPUs (Intel Xeon Platinum 8175M).", "Our DFT code, r²SCAN DFPT Γ-point phonons, permittivity and Born charges with their ground state (8 atoms, 245 k-points, further k-points of its own for the field's response): 1.9 min on 4 vCPUs (Intel Xeon 6975P-C).", "pydefect, finite-size charge corrections, 45 runs: 1 to 4 s each on 4 vCPUs, summing to 98 s.", "Its runs, timed or not, include those on the perfect crystal, and any on an element, but not those behind its hull of competing phases."]}}